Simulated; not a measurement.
{"series": "Capture at the levels of Nb_Hf–v_O in monoclinic HfO₂", "what_changes": "the charge", "about": "These values are gathered from the members' own records, and the series may have further members that aren't given here. A pair of members is compared in the methods that have both. The methods disagree on it if two put it in opposite orders, each by more than any stated margin, and it's otherwise too close to tell if one is within that margin. Signs are counted likewise. A percentage is null where the mean size is within the margin. Agreement between methods doesn't show that they're right.", "quantities": [{"quantity": "the level above the valence band, in eV", "methods_and_checks": ["DFT, in supercells of 120 to 224 sites, with the screened hybrid HSE06, r²SCAN with 1/ε∞ of exact exchange (DD-r²SCAN), the middle-range hybrid HISS and plain r²SCAN. Each has its own band edges and its own curves, along the line between the two charges' minima. A small v is a vacancy. HSE06's levels passed their lab check, missing 55 measured ones, mostly in Si, Ge and GaN, by 0.13 eV on average (10% of the gap), while HISS's and r²SCAN's failed it. HSE06's differences within a host missed by 0.14 eV, nearly their own mean size, its only three in oxides were about 0.4 eV too shallow, and no gate oxide or silicon nitride was checked."], "members": [{"member": "(+3/+2)", "note": "It lies on site 2 of O's 2 kinds (3 Hf at a mean 2.08 Å in the crystal). Its own record has further notes.", "HSE06": 3.07, "DD-r²SCAN": 3.44, "HISS": 3.54, "r²SCAN": 2.28}, {"member": "(+2/+1)", "note": "It lies on site 2 of O's 2 kinds (3 Hf at a mean 2.08 Å in the crystal). Its own record has further notes.", "HSE06": 3.53, "DD-r²SCAN": 4.03, "HISS": 4.21, "r²SCAN": 2.78}, {"member": "(+1/0)", "note": "It lies on site 1 of O's 2 kinds (4 Hf at a mean 2.20 Å in the crystal).", "HSE06": 3.89, "DD-r²SCAN": 4.26, "HISS": 4.36, "r²SCAN": 3.19}, {"member": "(0/-1)", "note": "It lies on site 1 of O's 2 kinds (4 Hf at a mean 2.20 Å in the crystal).", "HSE06": 4.62, "DD-r²SCAN": 4.99, "HISS": 5.17, "r²SCAN": 3.85}, {"member": "(-1/-2)", "note": "It lies on site 1 of O's 2 kinds (4 Hf at a mean 2.20 Å in the crystal).", "HSE06": 5.4, "DD-r²SCAN": 5.98, "HISS": 6.23, "r²SCAN": 4.51}], "agreement": {"margin": 0.03, "all methods": {"on_each_member's_sign": {"agree": 5, "disagree": 0}, "on_each_pair's_order": {"agree": 10, "disagree": 0}}, "DD-r²SCAN against HSE06": {"on_each_member's_sign": {"agree": 5, "disagree": 0}, "on_each_pair's_order": {"agree": 10, "disagree": 0}, "mean_difference": 0.438, "mean_absolute_difference_as_percent_of_the_mean_size": 10.7, "mean_absolute_difference_in_changes_between_members_as_percent_of_their_mean_size": 9.6}, "HISS against HSE06": {"on_each_member's_sign": {"agree": 5, "disagree": 0}, "on_each_pair's_order": {"agree": 10, "disagree": 0}, "mean_difference": 0.6, "mean_absolute_difference_as_percent_of_the_mean_size": 14.6, "mean_absolute_difference_in_changes_between_members_as_percent_of_their_mean_size": 16.2}, "r²SCAN against HSE06": {"on_each_member's_sign": {"agree": 5, "disagree": 0}, "on_each_pair's_order": {"agree": 10, "disagree": 0}, "mean_difference": -0.78, "mean_absolute_difference_as_percent_of_the_mean_size": 19.0, "mean_absolute_difference_in_changes_between_members_as_percent_of_their_mean_size": 7.3}}}, {"quantity": "the mean of the two charges' relaxation energies, in eV", "methods_and_checks": ["DFT, in supercells of 120 to 224 sites, with the screened hybrid HSE06, r²SCAN with 1/ε∞ of exact exchange (DD-r²SCAN), the middle-range hybrid HISS and plain r²SCAN. Each has its own band edges and its own curves, along the line between the two charges' minima. A small v is a vacancy. These missed their lab check: 20 in HSE06, mostly in GaN, were too large by 0.17 eV on average (53% of their mean), as an offset and not a factor, though changes within a host were good to 28%."], "members": [{"member": "(+3/+2)", "note": "It lies on site 2 of O's 2 kinds (3 Hf at a mean 2.08 Å in the crystal). Its own record has further notes.", "HSE06": 1.11, "DD-r²SCAN": 1.15, "HISS": 1.17, "r²SCAN": 1.05}, {"member": "(+2/+1)", "note": "It lies on site 2 of O's 2 kinds (3 Hf at a mean 2.08 Å in the crystal). Its own record has further notes.", "HSE06": 1.02, "DD-r²SCAN": 1.06, "HISS": 1.2}, {"member": "(+1/0)", "note": "It lies on site 1 of O's 2 kinds (4 Hf at a mean 2.20 Å in the crystal).", "HSE06": 0.83, "DD-r²SCAN": 0.86, "HISS": 0.88, "r²SCAN": 0.79}, {"member": "(0/-1)", "note": "It lies on site 1 of O's 2 kinds (4 Hf at a mean 2.20 Å in the crystal).", "HSE06": 0.8, "DD-r²SCAN": 0.83, "HISS": 0.84, "r²SCAN": 0.75}, {"member": "(-1/-2)", "note": "It lies on site 1 of O's 2 kinds (4 Hf at a mean 2.20 Å in the crystal). r²SCAN's rests on an extended curve.", "HSE06": 0.79, "HISS": 0.85, "r²SCAN": 0.7}]}, {"quantity": "the classical barrier to capturing an electron, in eV, where the level is in the gap and the curves give one under 2.5", "methods_and_checks": ["DFT, in supercells of 120 to 224 sites, with the screened hybrid HSE06, r²SCAN with 1/ε∞ of exact exchange (DD-r²SCAN), the middle-range hybrid HISS and plain r²SCAN. Each has its own band edges and its own curves, along the line between the two charges' minima. A small v is a vacancy. These missed their lab check: half of 16 in HSE06 were 0.12 to 2.3 eV where the measured activation energy is under 0.09, so a high one doesn't show that the real capture is slow."], "members": [{"member": "(+3/+2)", "note": "It lies on site 2 of O's 2 kinds (3 Hf at a mean 2.08 Å in the crystal). Its own record has further notes. HSE06's, DD-r²SCAN's, HISS's and r²SCAN's rest on an extended curve."}, {"member": "(+2/+1)", "note": "It lies on site 2 of O's 2 kinds (3 Hf at a mean 2.08 Å in the crystal). Its own record has further notes. HISS's rests on an extended curve."}, {"member": "(+1/0)", "note": "It lies on site 1 of O's 2 kinds (4 Hf at a mean 2.20 Å in the crystal)."}, {"member": "(0/-1)", "note": "It lies on site 1 of O's 2 kinds (4 Hf at a mean 2.20 Å in the crystal).", "HSE06": 0.03, "r²SCAN": 0.0}, {"member": "(-1/-2)", "note": "It lies on site 1 of O's 2 kinds (4 Hf at a mean 2.20 Å in the crystal).", "HSE06": 0.07, "DD-r²SCAN": 0.01, "HISS": 0.07}]}, {"quantity": "the classical barrier to capturing a hole, in eV, where the level is in the gap and the curves give one under 2.5", "methods_and_checks": ["DFT, in supercells of 120 to 224 sites, with the screened hybrid HSE06, r²SCAN with 1/ε∞ of exact exchange (DD-r²SCAN), the middle-range hybrid HISS and plain r²SCAN. Each has its own band edges and its own curves, along the line between the two charges' minima. A small v is a vacancy. These missed their lab check: half of 16 in HSE06 were 0.12 to 2.3 eV where the measured activation energy is under 0.09, so a high one doesn't show that the real capture is slow."], "members": [{"member": "(+3/+2)", "note": "It lies on site 2 of O's 2 kinds (3 Hf at a mean 2.08 Å in the crystal). Its own record has further notes."}, {"member": "(+2/+1)", "note": "It lies on site 2 of O's 2 kinds (3 Hf at a mean 2.08 Å in the crystal). Its own record has further notes."}, {"member": "(+1/0)", "note": "It lies on site 1 of O's 2 kinds (4 Hf at a mean 2.20 Å in the crystal). HSE06's is over 2.5."}, {"member": "(0/-1)", "note": "It lies on site 1 of O's 2 kinds (4 Hf at a mean 2.20 Å in the crystal). HSE06's is over 2.5."}, {"member": "(-1/-2)", "note": "It lies on site 1 of O's 2 kinds (4 Hf at a mean 2.20 Å in the crystal). HSE06's is over 2.5."}]}]}